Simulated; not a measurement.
{"formula": "Ni2GeSi", "space_group": "Pmc2_1", "property": "electron–phonon coupling and superconductivity", "method": {"name": "Harmonic phonons and their coupling to the electrons by linear response in r²SCAN, without spin–orbit coupling, and then the isotropic Eliashberg equations, with an assumed μ* of 0.13, the conventional value (arXiv:cond-mat/9604124), which we take at the phonons' root mean square energy", "program": "dft", "known_error": "In our tests on 39 superconductors it gave 0.3 to 5.5 times the measured transition temperature, and typically 1.3 times, on 20 its λ was typically 1.5 times the value inferred from experiment, and a few metals that hardly superconduct, or don't, got transitions of up to 12 K."}, "notes": ["The mesh of phonons stands for a supercell 11 Å wide. The electrons' smearing of 0.4 eV, with which the phonons were calculated, can hide a weak charge-density wave. For the sums over the Fermi surface, the phonons and their coupling were interpolated onto a much denser mesh.", "A transition temperature of zero means that none was found down to 0.1 K."], "caution": "Some of these results are doubtful; see the notes after them.", "values": {"electron_phonon_coupling_lambda": 0.22, "lambda_by_the_element_that_moves": {"Ni": 0.12, "Ge": 0.06, "Si": 0.04}, "three_lowest_branches_share_of_lambda_percent": 23, "most_strongly_coupled_share_of_the_zone_that_gives_half_of_lambda_percent": 41, "superconducting_temperature_K": 0.0, "superconducting_temperature_at_other_mu_star_K": {"0.10": 0, "0.16": 0}, "superconducting_temperature_anisotropic_K": 0.0, "sommerfeld_coefficient_with_phonon_enhancement_mJ_per_K2_per_mol_of_formula_units": 3.0, "states_of_both_spins_at_fermi_level_per_eV_per_atom": 0.26, "plasma_energy_eV": 5.3, "root_mean_square_fermi_speed_1e6_m_per_s": 0.72, "coupling_weighted_logarithmic_mean_phonon_energy_meV": 21, "coupling_weighted_root_mean_square_phonon_energy_meV": 25, "lambda_times_mean_square_phonon_energy_meV2": 140, "phonon_energy_below_which_half_of_lambda_lies_meV": 21, "highest_phonon_energy_meV": 47}, "structure": {"cell": {"a": 3.388, "b": 5.701, "c": 5.218}, "sites": [["Ni", "2a", 0, 0.057, 0], ["Ni", "2b", 0.5, 0.4369, 0.0117], ["Ge", "2a", 0, 0.3334, 0.3251], ["Si", "2b", 0.5, 0.1645, 0.6952]], "relaxed_in": "r²SCAN", "starting_structure": "a calculated one from the Open Quantum Materials Database"}, "ground_state": {"method": "r²SCAN", "program": "dft", "energy_above_hull_meV_per_atom": 47, "magnetic_order": "none"}, "notes_on_the_results": {"notes": ["With an eighth of the points on the mesh for the Fermi surface, λ comes out within 1%. The full mesh's density of states is within 3% of the converged one. The phonons' own mesh wasn't refined. At q = (0, 0, 0.5), q = (0, 0.5, 0), q = (0, 0.5, 0.5), q = (0.5, 0, 0), q = (0.5, 0, 0.5) and q = (0.5, 0.5, 0.5) in the reciprocal axes of the cell that is given, where a distortion would double the primitive cell, the phonons are merely interpolated, so an instability there could be missed.", "The remaining notes are on the crystal's structure and ground state.", "Another structure of this formula, one from OQMD in space group Pmn2_1, lies 11 meV per atom below the crystal."]}, "run_times": {"this_property": ["r²SCAN single point, 2 runs (8 atoms): 6 s (90 k-points) and 20 s (840 k-points) on 4 vCPUs (AMD EPYC).", "r²SCAN relaxation (8 atoms, 400 k-points, 5 steps): 12 s on 16 vCPUs (AMD EPYC).", "r²SCAN DFPT electron–phonon coupling with its ground state, Boltzmann resistivity and Eliashberg equations (8 atoms, 486 k-points, 18-point q-mesh, 9,216-point fine k- and q-mesh): 30 min on 60 vCPUs (Intel Xeon).", "Together these used 30 vCPU-hours."]}}